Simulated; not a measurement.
{"formula": "Ti3Zn4Al2", "space_group": "C2/m", "property": "plasma frequency and Fermi velocity", "method": {"name": "r²SCAN", "program": "The DFT code and BoltzTraP2 26.3.1", "known_error": "In our tests on 28 metals, its plasma frequencies missed the measured ones by 13% in the median and were mostly too high, most of all in the magnets Fe and FeSn, at 1.7 and 2.6 times the measured."}, "notes": ["BoltzTraP2 interpolated the bands from 1107 irreducible k-points. The sums over the Fermi surface are at 300 K, without spin–orbit coupling. The plasma frequency is Drude's, unscreened. All electrons are taken to have one mean free path λ, which isn't calculated. Correlations that make electrons heavier are left out."], "structure": {"cell": {"a": 9.393, "b": 4.242, "c": 7.905, "beta": 119.75}, "sites": [["Ti", "2a", 0, 0, 0], ["Ti", "4i", 0.3331, 0, 0.3336], ["Zn", "4i", 0.0555, 0, 0.3911], ["Zn", "4i", 0.2775, 0, 0.947], ["Al", "4i", 0.3895, 0, 0.7235]], "relaxed_in": "r²SCAN", "starting_structure": "a calculated one from the Alexandria database"}, "values": {"plasma_frequency_eV": 3.25, "rms_fermi_velocity_1e5_m_per_s": 3.35, "resistivity_times_mean_free_path_1e-16_ohm_m2": 17.3, "lowest_plasma_frequency_eV": 2.26, "highest_plasma_frequency_eV": 4.55, "resistivity_times_mean_free_path_along_best_axis_1e-16_ohm_m2": 10.1, "resistivity_times_mean_free_path_along_worst_axis_1e-16_ohm_m2": 28.2}, "ground_state": {"method": "r²SCAN", "program": "dft", "energy_above_hull_meV_per_atom": 36, "magnetic_order": "none"}, "notes_on_the_results": {"notes": ["The plasma frequency is 4.55 eV along [101], 2.42 at 11° from [10−1] and 2.26 along b, with a root mean square of 3.25. On their own k-mesh, these sums have 0.55 states per eV and atom at the Fermi level.", "The resistivity times λ is 10.1 × 10⁻¹⁶ Ω m² along [101], 25.7 at 10° from [10−1] and 28.2 along b, with a harmonic mean of 17.3."]}, "run_times": {"this_property": ["r²SCAN single point with band energies, 5 runs (9 atoms, 324 k-points): from 6 s (bands at 164 k-points) to 17 s (bands at 1,107 k-points) on 16 vCPUs (AMD EPYC), summing to 60 s.", "BoltzTraP2, band interpolation and Boltzmann transport, 3 runs (9 atoms): from 3 s (6 bands, 164 irreducible k-points) to 5 s (7 bands, 1,107 irreducible k-points) on 4 vCPUs (AMD EPYC), summing to 12 s.", "Together these used 17 vCPU-minutes."]}}